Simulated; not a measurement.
{"formula": "La2Rh4Sb3As", "space_group": "P-4m2", "property": "orbital make-up of the electronic states", "method": {"name": "r²SCAN, with Löwdin's projections of the states", "program": "our DFT code", "known_error": "In our tests on 61 crystals, our DFT code and VASP agreed within 0.05 eV on a centre and 1 point on a share nine times in ten, but another choice of orbitals often changes a share by 10 to 60% of itself, and typically moves a centre by 0.1 eV, or by 0.3 for an early metal's d and 0.7 for a metal's p."}, "notes": ["Our DFT code projects the states on free atoms' orbitals, made orthogonal by Löwdin's method, and our own script averages over energy, so counts and shares are approximate.", "A shell's centre is the mean energy of the middle 80% of its filled states, over all its element's atoms, and its marks are the means around their 10% and 90% points. Its count includes its share of the bonds, so a formally empty shell has one too.", "Energies are from the Fermi level, and states are counted down to −12 eV, or −17 for La 5d, Sb 5s, Sb 5p, As 4s and As 4p. A shell may have gaps between its marks, so its centre is a mean and needn't be a level. Weight in a distant band can pull a mark far out, and the centre too.", "Densities of states are of both spins, and are converged to about 5%, except beside narrow peaks and in dips. Those at the Fermi level are averaged over about 0.1 eV, so beside a steep edge they take in its tail.", "The rest of the states lies in shells that aren't named, such as most elements' outer s, or in no orbital, as between the atoms. Most metals' empty p shells aren't projected on, so their neighbours' counts and shares take in part of that weight.", "The d shell of La is wide enough to take in part of the neighbours' states, so its weight in the filled states and at the Fermi level can be too high.", "The f shell of La is empty in the free atom, so its count is mixed in from other states, and its weight in the filled states and at the Fermi level depends much on the projection.", "These states are calculated without spin–orbit coupling, which would split Sb 5p.", "The remaining notes are on the crystal's structure and ground state.", "The magnetic orders were compared without spin–orbit coupling, which is strong on Rh, and can change which is lowest."], "caution": "The crystal's structure or ground state is in some doubt; see the notes after the results.", "structure": {"cell": {"a": 4.523, "c": 10.303}, "sites": [["La", "2g", 0, 0.5, 0.2572], ["Rh", "1a", 0, 0, 0], ["Rh", "1b", 0.5, 0.5, 0], ["Rh", "2g", 0, 0.5, 0.6132], ["Sb", "1c", 0.5, 0.5, 0.5], ["Sb", "2g", 0, 0.5, 0.8657], ["As", "1d", 0, 0, 0.5]], "relaxed_in": "r²SCAN", "starting_structure": "a calculated one from the Alexandria database"}, "values": {"filled_shells": {"La 5d": {"electrons_per_atom": 2.2, "centre_eV": -2.5, "lower_mark_eV": null, "upper_mark_eV": -0.3}, "La 4f": {"electrons_per_atom": 0.2, "centre_eV": -1.82, "lower_mark_eV": -5.0, "upper_mark_eV": -0.2}, "Rh 4d": {"electrons_per_atom": 8.4, "centre_eV": -2.71, "lower_mark_eV": -4.7, "upper_mark_eV": -1.2}, "Sb 5s": {"electrons_per_atom": 1.5, "centre_eV": -10.23, "lower_mark_eV": -10.8, "upper_mark_eV": -6.4}, "Sb 5p": {"electrons_per_atom": 3.3, "centre_eV": -3.79, "lower_mark_eV": -5.5, "upper_mark_eV": -0.9}, "As 4s": {"electrons_per_atom": 1.6, "centre_eV": -11.69, "lower_mark_eV": -12.6, "upper_mark_eV": -6.2}, "As 4p": {"electrons_per_atom": 3.4, "centre_eV": -4.01, "lower_mark_eV": -6.3, "upper_mark_eV": -1.0}}, "states_at_the_fermi_level_per_eV_per_atom": 0.53, "mean_states_per_eV_per_atom_in_ranges_from_the_fermi_level": {"−1.5 to 0 eV": 0.65, "−0.3 to 0 eV": 0.58, "0 to 0.3 eV": 0.56, "0 to 1.5 eV": 0.44}, "shares_at_the_fermi_level_percent": {"Rh 4d": 41, "La 5d": 23, "Sb 5p": 19, "La 4f": 4, "As 4p": 4, "Sb 5s": 2, "As 4s": 1, "the rest": 6}, "states_at_the_fermi_level_per_eV_per_atom_of_its_element": {"La 5d": 0.62, "La 4f": 0.098, "Rh 4d": 0.54, "Sb 5s": 0.032, "Sb 5p": 0.34, "As 4s": 0.071, "As 4p": 0.19}}, "ground_state": {"method": "r²SCAN", "program": "our DFT code", "energy_above_hull_meV_per_atom": 25, "magnetic_order": "antiferromagnetic", "kind_of_order_is_decided_in_this_method": false}, "notes_on_the_results": {"notes": ["Part of La 5d lies far down, among the s bands, which pull its lower mark down to −7.8 eV, so that isn't given as a value.", "Within 1.5 eV of the Fermi level the density of states, per eV and atom and averaged over about 0.1 eV, is highest (0.97) at the lower end of that range. Within 1.5 eV of the Fermi level it is lowest (0.33) at +0.80 eV.", "The remaining notes are on the crystal's structure and ground state.", "The magnetic order is undecided, since the lowest states are too close to rank with confidence. DFT often gives a metal weak moments that the real one lacks, so this one's may not be real."]}, "run_times": {"this_property": ["Our DFT code, r²SCAN single point with density of states (20 atoms, 192 k-points, 900-point k-mesh for the density of states, spin-polarised): 2.0 min on 16 vCPUs (AMD EPYC)."]}}